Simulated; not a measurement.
{"formula": "SrRh6Sb4", "space_group": "P-6m2", "property": "plasma frequency and Fermi velocity", "method": {"name": "r²SCAN", "program": "The DFT code and BoltzTraP2 26.3.1", "known_error": "In our tests on 28 metals, its plasma frequencies missed the measured ones by 13% in the median and were mostly too high, most of all in the magnets Fe and FeSn, at 1.7 and 2.6 times the measured."}, "notes": ["BoltzTraP2 interpolated the bands from 561 irreducible k-points. The sums over the Fermi surface are at 300 K, without spin–orbit coupling. The plasma frequency is Drude's, unscreened. All electrons are taken to have one mean free path λ, which isn't calculated. Correlations that make electrons heavier are left out."], "values": {"plasma_frequency_eV": 3.07, "rms_fermi_velocity_1e5_m_per_s": 3.65, "resistivity_times_mean_free_path_1e-16_ohm_m2": 20.7, "lowest_plasma_frequency_eV": 3.01, "highest_plasma_frequency_eV": 3.17, "resistivity_times_mean_free_path_along_best_axis_1e-16_ohm_m2": 19.0, "resistivity_times_mean_free_path_along_worst_axis_1e-16_ohm_m2": 21.6}, "structure": {"cell": {"a": 7.605, "c": 4.048}, "sites": [["Sr", "1a", 0, 0, 0], ["Rh", "3j", 0.5355, 0.4645, 0], ["Rh", "3k", 0.2037, 0.7963, 0.5], ["Sb", "1c", "1/3", "2/3", 0], ["Sb", "3k", 0.8088, 0.1912, 0.5]], "relaxed_in": "r²SCAN", "starting_structure": "a calculated one, made by putting other elements into a structure from the Materials Project or the Crystallography Open Database and relaxing it with the learned potential PET-OMat"}, "ground_state": {"method": "r²SCAN", "program": "dft", "energy_above_hull_meV_per_atom": 0, "magnetic_order": "none"}, "notes_on_the_results": {"notes": ["The plasma frequency is 3.01 eV in the ab plane and 3.17 along c, with a root mean square of 3.07. On their own k-mesh, these sums have 0.50 states per eV and atom at the Fermi level.", "The resistivity times λ is 21.6 × 10⁻¹⁶ Ω m² in the ab plane and 19.0 along c, with a harmonic mean of 20.7."]}, "run_times": {"this_property": ["r²SCAN single point with band energies (11 atoms, 250 k-points, bands at 49 k-points): 22 s on 4 vCPUs (AMD EPYC).", "r²SCAN single point with band energies, 6 runs (11 atoms, 250 k-points): from 18 s (bands at 108 k-points) to 35 s (bands at 320 k-points) on 16 vCPUs (AMD EPYC), summing to 2.9 min.", "BoltzTraP2, band interpolation and Boltzmann transport, 4 runs (11 atoms, 5 bands): from 3 s (49 irreducible k-points) to 5 s (561 irreducible k-points) on 4 vCPUs (AMD EPYC), summing to 15 s.", "Together these used 49 vCPU-minutes."]}}